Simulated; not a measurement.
{"formula": "CsK2PbCl5", "space_group": "Immm", "property": "orbital make-up of the electronic states", "method": {"name": "r²SCAN+rVV10, with Löwdin's projections of the states", "program": "our DFT code", "known_error": "In our tests on 61 crystals, our DFT code and VASP agreed within 0.05 eV on a centre and 1 point on a share nine times in ten, but another choice of orbitals often changes a share by 10 to 60% of itself, and typically moves a centre by 0.1 eV, or by 0.3 for an early metal's d and 0.7 for a metal's p."}, "notes": ["Our DFT code projects the states on free atoms' orbitals, made orthogonal by Löwdin's method, and our own script averages over energy, so counts and shares are approximate.", "A shell's centre is the mean energy of the middle 80% of its filled states, over all its element's atoms, and its marks are the means around their 10% and 90% points. Its count includes its share of the bonds, so a formally empty shell has one too.", "Energies are from the valence-band top, and states are counted down to −17 eV. A shell may have gaps between its marks, so its centre is a mean and needn't be a level. Weight in a distant band can pull a mark far out, and the centre too.", "The shares of the highest filled and the lowest empty state are means over any states that are degenerate with them. Those within 0.3 eV can differ, since a flatter band nearby can outweigh that state.", "The rest of the states lies in shells that aren't named, such as most elements' outer s, or in no orbital, as between the atoms. Most metals' empty p shells aren't projected on, so their neighbours' counts and shares take in part of that weight.", "The empty d shell of Cs isn't projected on, so the other atoms' shares take in part of that weight.", "These states are calculated without spin–orbit coupling, which would split Cs 5p and Pb 6p.", "The remaining notes are on the crystal's structure and ground state.", "Without spin–orbit coupling, the gap in r²SCAN+rVV10 of a halide of Tl or Pb is typically about 10% too narrow.", "With spin–orbit coupling a gap in r²SCAN+rVV10 is usually too narrow, so it needn't be nearer the real one than the gap without."], "values": {"filled_shells": {"Cs 5p": {"electrons_per_atom": 6.0, "centre_eV": -7.8, "lower_mark_eV": -7.9, "upper_mark_eV": -7.7}, "K 3p": {"electrons_per_atom": 6.0, "centre_eV": -12.7, "lower_mark_eV": -12.8, "upper_mark_eV": -12.6}, "Pb 6s": {"electrons_per_atom": 1.9, "centre_eV": -6.09, "lower_mark_eV": -8.9, "upper_mark_eV": -0.5}, "Pb 6p": {"electrons_per_atom": 1.4, "centre_eV": null, "lower_mark_eV": null, "upper_mark_eV": -2.5}, "Cl 3p": {"electrons_per_atom": 5.7, "centre_eV": -2.18, "lower_mark_eV": -3.5, "upper_mark_eV": -1.4}}, "shares_within_0.3_eV_of_the_valence_band_top_percent": {"Cl 3p": 68, "Pb 6s": 29, "Pb 6p": 1, "the rest": 2}, "shares_within_0.3_eV_of_the_conduction_band_bottom_percent": {"Pb 6p": 79, "Cl 3p": 5, "the rest": 16}, "shares_of_the_highest_filled_state_percent": {"Cl 3p": 69, "Pb 6s": 30, "the rest": 1}, "shares_of_the_lowest_empty_state_percent": {"Pb 6p": 81, "Cl 3p": 4, "the rest": 15}}, "structure": {"cell": {"a": 5.453, "b": 7.606, "c": 15.211}, "sites": [["Cs", "2a", 0, 0, 0], ["K", "4j", 0.5, 0, 0.2953], ["Pb", "2c", 0.5, 0.5, 0], ["Cl", "2d", 0.5, 0, 0.5], ["Cl", "8l", 0, 0.2514, 0.361]], "relaxed_in": "r²SCAN+rVV10", "starting_structure": "a calculated one from the Alexandria database"}, "ground_state": {"method": "r²SCAN+rVV10", "program": "our DFT code", "energy_above_hull_meV_per_atom": 67, "magnetic_order": "none"}, "notes_on_the_results": {"notes": ["Part of Pb 6p lies far down, among the s bands, which pull its lower mark down to −14.7 eV, and can pull its centre too, which comes out at −5.37 eV, so neither is given as a value.", "The highest energy at which Cs 5p holds most of the states is −7.69 eV, with no empty range between that and the next filled states. The highest energy at which K 3p holds most of the states is −12.59 eV, and the next band begins 4.65 eV above that."]}, "run_times": {"this_property": ["Our DFT code, r²SCAN+rVV10 single point with density of states (9 atoms, 5×5×5 k-mesh, 11×11×11 k-mesh for the density of states): 28 s on 16 vCPUs (Intel Xeon)."]}}